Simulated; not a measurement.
{"property": "core-level binding energies and their shifts (XPS)", "surface": "bare α-Al₂O₃(0001)", "species": "Hhfac (hexafluoroacetylacetone (enol)), after a reaction on the surface. It is split into C5HF6O2 (bonded to the surface's Al) and H (bonded to the surface's O). Within the adsorbate 1 O–H bond opened.", "structure_from": "r²SCAN+rVV10 in our DFT code relaxed it, after a search with a learned potential. That search was for the whole adsorbate and met this product on the way, so other products may lie lower, and the barrier to it wasn't calculated. In that functional it lies at -3.04 eV from the clean slab and the free adsorbate.", "series": ["Core levels of the products of the adsorption of Hhfac on bare oxides, changing the oxide", "Core levels of the products of the adsorption of Hhfac on α-Al₂O₃(0001), changing how the surface is ended"], "slab": "The slab was cut from the bulk crystal, with 4 Al–O₃–Al layers, of which the lowest is held. Its back is bare and relaxed. Here its cell has 56 Al, 86 O, 5 C, 6 F and 2 H in all, on 1.37 nm², which makes 0.73 of the added species per nm².", "definition": "A binding energy is the energy that takes one electron out of that atom's core shell, with the other electrons relaxed and the nuclei held, as in the main line of an X-ray photoelectron spectrum (XPS). It counts from the clean face's vacuum level, with the substrate's own lines held where they are on the clean face, as spectra are aligned in practice. A measured spectrum counts from the sample's Fermi level, and so lies several eV lower, so it's the distances between the lines here, the substrate's included, that compare with one. A shift is this line less the other, so that a positive one is a higher binding energy. Its initial-state part is the change in the depth of the shell's Kohn–Sham level without a hole, and its final-state part is the rest, which is negative where the hole is better screened. Satellites, multiplets and vibrations are left out.", "method": "Plane-wave PAW DFT in VASP 6.6.1, in r²SCAN, HSE06 and PBEsol, all on that one structure, with a cutoff of 450 eV, real-space projectors, Gaussian smearing of 0.05 eV, the Γ point, and the Coulomb kernel cut off across the vacuum. The PAW files are Al_GW, O, C, F and H. Each energy is the difference of two self-consistent total energies, with and without the hole (ΔSCF). The hole is spherical and has no spin, and the rest of the core is frozen. The runs have no spin. The electron leaves the slab. Our own classical correction turns the thin slab, with a hole in every cell, into a thick solid with one hole. It treats the hole as a charge in a layered dielectric (after Komsa and Pasquarello, Phys. Rev. Lett. 110, 095505, 2013), whose permittivity is the slab's own answer to a field in r²SCAN. With a hole the bands' fillings are held, with few or no empty bands, so VASP's warnings of too few bands and of their order are expected. The energy is minimised until a step gains under 3 meV, or for at most 16 steps (twice, if those still gain over 30), in PBEsol from the ground state's orbitals, and then in each other functional from the last one's. That aims at the state which grows out of the ground state, though where the hole pulls an empty level down, electrons can drift into it. Charges are Bader's, from critic2, and count the hole's own. They're only a rough guide to a shift, since a hole makes its atom's basin swell, and the border between two atoms of one element moves easily. So a species' gain of Bader electrons overstates what the hole draws from the slab, most of all where its atom is bonded to the surface. A bond here is a distance within about 0.4 Å of the sum of two covalent radii.", "scale": "The calculation gives only differences, so each functional is made to match one measured line of each element, which no shift depends on: O 1s at 539.9 eV in H2O gas (as given by Ozaki et al., 2016); F 1s at 694.31 eV in HF gas (as given by Beach, 1985); C 1s at 290.84 eV in CH4 gas (as given by Wang and Chong, 2025); Al 2p3/2 at 72.7 eV from the Fermi level in aluminium (as given by Preobrajenski et al., 2021), with HSE06 made to match r²SCAN on AlCl3 gas instead. ", "known_errors": "Our lab check was on OH, water and small molecules on oxides, half of them on TiO₂. r²SCAN missed 14 measured shifts between two lines of one element in one sample by 0.30 eV on average, or 11% of their mean size (HSE06 by 0.31 eV and PBEsol by 0.29 eV), and by 1.1 at most, and had the right sign in 14 of the 14 of 0.2 eV or more. It missed 4 distances between lines of unlike elements by 0.34 eV on average, or 0.16% (HSE06 by 0.26 eV and PBEsol by 0.53 eV), and by 0.5 at most. That met our own marks. It had no case like this one, with such a species on this sort of substrate, so these values' errors may be larger. The scale of Al is set in a metallic crystal, and carries over to other materials less well. On such scales r²SCAN's binding energies of gases were off from measurements by -0.1 to +0.1 eV for Sn, -1.2 to -0.3 eV for Ti, -1.1 to -0.3 eV for Cr, +0.3 to +0.4 eV for Fe and +0.2 to +0.9 eV for Co (at most 0.3%), and no other element was tested. A distance between such a line and another element's has that error too, and shifts between like compounds should be surer. On the molecules by which we chose the PAW files, r²SCAN's shifts differed on average from those of all-electron PySCF, whose whole core relaxes, by 0.03 eV for O (2%; 8 molecules; 0.05 eV in the final-state part alone), 0.03 eV for F (3%; 8 molecules; 0.01 eV in the final-state part alone), 0.05 eV for C (1%; 10 molecules; 0.03 eV in the final-state part alone) and 0.15 eV for Al (6%; 6 molecules; 0.09 eV in the final-state part alone). In tests on a few insulators and semiconductors, a line moved by 0.03 eV on average and 0.16 at most with the holes twice as far apart, at the same coverage (21 holes, in PBEsol); by 0.03 eV on average and 0.10 at most with a thicker slab (9 holes, in PBEsol); by 0.01 eV on average and 0.08 at most with a finer k-mesh (15 holes, in PBEsol); by 0.03 eV on average and 0.13 at most with a cutoff of 600 eV and exact projectors (9 holes, in r²SCAN). Between our thin slabs of one compound, the distance of the substrate's own lines from each other varies by up to about 0.4 eV (0.7 in SrTiO₃). No shift of a surface species from a free molecule was checked against measurements, and such a one also has the error of the face's vacuum level. The lines are for this coverage, and include the field of the species in the other cells. In three PBEsol tests outside metals, a quarter of the coverage moved a line by 0.14 to 0.37 eV, or 14 to 27% of the species' change to the vacuum level. A line also depends on its structure: bonds 0.02 Å shorter moved one molecule's Hf 4f by 0.22 eV.", "substrate": {"about": "Its own lines are of a hole on one atom near the clean slab's middle, which is only 3 Å under its outermost atoms, moved by their initial-state shifts to the mean of that element's atoms there.", "binding_energy_eV": {"Al 2p3/2": {"r²SCAN": 78.69, "HSE06": 78.57, "PBEsol": 78.47}, "O 1s": {"r²SCAN": 535.34, "HSE06": 535.24, "PBEsol": 535.46}}, "electronic_permittivity_in_the_slab's_middle_in_r²SCAN": 3.2, "change_of_the_vacuum_level_from_the_clean_face's_in_r²SCAN_eV": -0.12}, "lines": [{"line": "O 1s", "atom": "O1", "which_is": "O in C5HF6O2, bonded to C, and to Al of the surface", "atoms_like_it_with_itself": 2, "bond_lengths_ang": {"C": [1.27], "surface Al": [1.84]}, "height_over_the_clean_face's_outermost_heavy_atom_ang": 2.1, "rerun": "So r²SCAN and HSE06 were run again from r²SCAN's own ground state, which stops sooner, with less of that transfer, and those are the values here. Where a transfer is real, the first value may be the better one. PBEsol's correction for the images takes the new dipole too. At first r²SCAN gave 538.35 eV.", "doubt": "Its energy was slow to settle, probably as electrons drifted into a level that the hole pulls down. So every functional's value may include some or all of that transfer, and a measured line may be split, or lie higher. ", "binding_energy_eV": {"r²SCAN": 538.51, "HSE06": 538.45, "PBEsol": 538.46}, "shifts": [{"from": "the substrate's own line", "eV": {"r²SCAN": 3.17, "HSE06": 3.21, "PBEsol": 3.0}, "initial-state_part_in_r²SCAN_eV": 2.93, "final-state_part_in_r²SCAN_eV": 0.24}, {"from": "free Hhfac's O bonded to C", "eV": {"r²SCAN": -0.39, "HSE06": -0.46, "PBEsol": -0.48}, "initial-state_part_in_r²SCAN_eV": 0.45, "final-state_part_in_r²SCAN_eV": -0.84}], "in_r²SCAN": {"bader_charge_without_and_with_the_hole_e": [-1.31, -0.77], "species'_gain_of_bader_electrons_with_the_hole": 0.13, "correction_for_the_hole's_images_already_included_eV": 2.52}}, {"line": "F 1s", "atom": "F2", "which_is": "F in C5HF6O2, bonded to C", "atoms_like_it_with_itself": 6, "bond_lengths_ang": {"C": [1.33]}, "height_over_the_clean_face's_outermost_heavy_atom_ang": 2.8, "binding_energy_eV": {"r²SCAN": 693.8, "HSE06": 693.83, "PBEsol": 693.72}, "shifts": [{"from": "free Hhfac's F bonded to C (the mean of 6 such atoms, at 694.49 eV in r²SCAN, which lie from 694.41 to 694.63)", "eV": {"r²SCAN": -0.69, "HSE06": -0.71, "PBEsol": -0.72}, "initial-state_part_in_r²SCAN_eV": 0.07, "final-state_part_in_r²SCAN_eV": -0.76}], "in_r²SCAN": {"bader_charge_without_and_with_the_hole_e": [-0.66, 0.07], "species'_gain_of_bader_electrons_with_the_hole": 0.07, "range_of_the_like_atoms'_initial-state_shifts_from_this_one_eV": [-0.04, 0.13], "correction_for_the_hole's_images_already_included_eV": 2.63}}, {"line": "C 1s", "atom": "C3", "which_is": "C in C5HF6O2, bonded to O and 2 C", "atoms_like_it_with_itself": 2, "bond_lengths_ang": {"O": [1.26], "C": [1.4, 1.55]}, "height_over_the_clean_face's_outermost_heavy_atom_ang": 2.7, "binding_energy_eV": {"r²SCAN": null, "HSE06": null, "PBEsol": null}, "in_r²SCAN": {"range_of_the_like_atoms'_initial-state_shifts_from_this_one_eV": [0.0, 0.08]}}, {"line": "C 1s", "atom": "C4", "which_is": "C in C5HF6O2, bonded to 3 F and C", "atoms_like_it_with_itself": 2, "bond_lengths_ang": {"F": [1.33, 1.34, 1.35], "C": [1.55]}, "height_over_the_clean_face's_outermost_heavy_atom_ang": 3.3, "doubt": "Its energy was slow to settle, probably as electrons drifted into a level that the hole pulls down. So every functional's value may include some or all of that transfer, and a measured line may be split, or lie higher. ", "binding_energy_eV": {"r²SCAN": 298.05, "HSE06": 298.32, "PBEsol": 297.8}, "shifts": [{"from": "free Hhfac's C bonded to 3 F and C (the mean of 2 such atoms, at 298.93 eV in r²SCAN, which lie from 298.76 to 299.11)", "eV": {"r²SCAN": -0.89, "HSE06": -0.88, "PBEsol": -0.92}, "initial-state_part_in_r²SCAN_eV": 0.03, "final-state_part_in_r²SCAN_eV": -0.92}], "in_r²SCAN": {"bader_charge_without_and_with_the_hole_e": [1.88, 0.92], "species'_gain_of_bader_electrons_with_the_hole": 0.1, "correction_for_the_hole's_images_already_included_eV": 2.65}}, {"line": "C 1s", "atom": "C5", "which_is": "C in C5HF6O2, bonded to H and 2 C", "atoms_like_it_with_itself": 1, "bond_lengths_ang": {"H": [1.08], "C": [1.39, 1.4]}, "height_over_the_clean_face's_outermost_heavy_atom_ang": 3.2, "rerun": "So r²SCAN and HSE06 were run again from r²SCAN's own ground state, which stops sooner, with less of that transfer, and those are the values here. Where a transfer is real, the first value may be the better one. PBEsol's correction for the images takes the new dipole too. At first r²SCAN gave 290.69 eV.", "doubt": "Its energy was slow to settle, probably as electrons drifted into a level that the hole pulls down. So every functional's value may include some or all of that transfer, and a measured line may be split, or lie higher. ", "binding_energy_eV": {"r²SCAN": 290.88, "HSE06": 290.92, "PBEsol": 290.85}, "shifts": [{"from": "free Hhfac's C bonded to H and 2 C", "eV": {"r²SCAN": -0.91, "HSE06": -0.91, "PBEsol": -0.96}, "initial-state_part_in_r²SCAN_eV": 0.13, "final-state_part_in_r²SCAN_eV": -1.04}], "in_r²SCAN": {"bader_charge_without_and_with_the_hole_e": [0.18, -1.21], "species'_gain_of_bader_electrons_with_the_hole": 0.16, "correction_for_the_hole's_images_already_included_eV": 2.59}}, {"line": "Al 2p3/2", "atom": "Al6", "which_is": "surface Al bonded to 3 O, and to O of the species", "atoms_like_it_with_itself": 1, "bond_lengths_ang": {"O": [1.72, 1.72, 1.73], "species O": [1.95]}, "height_over_the_clean_face's_outermost_heavy_atom_ang": 0.3, "binding_energy_eV": {"r²SCAN": 78.92, "HSE06": 78.88, "PBEsol": 78.79}, "shifts": [{"from": "the substrate's own line", "eV": {"r²SCAN": 0.23, "HSE06": 0.3, "PBEsol": 0.31}, "initial-state_part_in_r²SCAN_eV": -0.11, "final-state_part_in_r²SCAN_eV": 0.34}], "in_r²SCAN": {"bader_charge_without_and_with_the_hole_e": [2.48, 2.95], "correction_for_the_hole's_images_already_included_eV": 2.28}}, {"line": "Al 2p3/2", "atom": "Al7", "which_is": "surface Al bonded to 3 O, and to O of the species", "atoms_like_it_with_itself": 1, "bond_lengths_ang": {"O": [1.7, 1.7, 1.83], "species O": [1.84]}, "height_over_the_clean_face's_outermost_heavy_atom_ang": 0.4, "binding_energy_eV": {"r²SCAN": 79.45, "HSE06": 79.39, "PBEsol": 79.29}, "shifts": [{"from": "the substrate's own line", "eV": {"r²SCAN": 0.75, "HSE06": 0.81, "PBEsol": 0.82}, "initial-state_part_in_r²SCAN_eV": 0.36, "final-state_part_in_r²SCAN_eV": 0.39}], "in_r²SCAN": {"bader_charge_without_and_with_the_hole_e": [2.49, 2.98], "correction_for_the_hole's_images_already_included_eV": 2.29}}, {"line": "O 1s", "atom": "O8", "which_is": "surface O bonded to H and 3 Al", "atoms_like_it_with_itself": 1, "bond_lengths_ang": {"H": [0.97], "Al": [1.83, 1.9, 2.03]}, "hydrogen_bonds": ["donated to O, 2.05 Å from the H"], "height_over_the_clean_face's_outermost_heavy_atom_ang": -0.1, "binding_energy_eV": {"r²SCAN": 538.16, "HSE06": 538.09, "PBEsol": 538.13}, "shifts": [{"from": "the substrate's own line", "eV": {"r²SCAN": 2.82, "HSE06": 2.85, "PBEsol": 2.67}, "initial-state_part_in_r²SCAN_eV": 2.08, "final-state_part_in_r²SCAN_eV": 0.74}], "in_r²SCAN": {"bader_charge_without_and_with_the_hole_e": [-1.53, -0.97], "correction_for_the_hole's_images_already_included_eV": 2.26}}], "agreement_of_the_functionals": {"shifts_whose_sign_they_agree_on": 8, "shifts_whose_sign_they_disagree_on": 0, "their_mean_span": "0.09 eV, or 8% of the shifts' mean size"}, "clean_face's_top_atoms'_binding_energies_in_r²SCAN_eV": ["Al bonded to 3 O, 0.0 Å deep: 79.04", "O bonded to 3 Al, 0.1 Å deep: 535.48", "Al bonded to 6 O, 1.0 Å deep: 78.19", "Al bonded to 6 O, 1.3 Å deep: 78.65"], "structure": {"about": "In Å, with z along the outward normal. The atoms with lines are numbered, and the rest of the species and the slab's nearest atoms follow.", "cell_ang": [[12.576, 0.0, 0.0], [-6.288, 10.891, 0.0], [0.0, 0.0, 22.0]], "atoms": ["O1 0.00 0.00 0.00", "F2 -1.28 2.16 0.69", "C3 3.03 -0.13 0.58", "C4 -0.04 2.08 1.18", "C5 2.04 0.74 1.03", "Al6 3.87 -1.54 -1.81", "Al7 -0.65 0.05 -1.72", "O8 0.97 -0.59 -2.28", "C 0.69 0.82 0.67", "O 2.91 -1.15 -0.16", "C 4.46 0.21 1.04", "F 4.77 1.48 0.77", "F 5.35 -0.58 0.44", "F 4.57 0.04 2.37", "F -0.12 2.05 2.52", "F 0.62 3.20 0.84", "H 2.39 1.55 1.66", "H 1.38 -1.03 -1.51", "O -0.84 1.63 -2.30", "O -1.84 -1.04 -2.27", "O 5.43 -2.12 -2.26", "O 3.63 0.08 -2.35", "O 2.61 -2.57 -2.38", "Al 2.16 0.54 -3.23", "Al 1.24 -2.12 -3.58", "O 0.08 -2.98 -2.31", "O 2.38 -0.92 -4.48", "O 0.73 0.98 -4.42", "O 1.73 2.01 -2.28", "O -0.35 -1.62 -4.45", "Al -2.36 2.06 -3.15", "O -3.48 0.97 -2.27", "Al 3.03 -4.13 -3.16", "Al 6.58 -1.04 -3.13", "O 6.21 0.50 -2.28", "Al -1.46 -2.56 -3.14", "O 4.53 -4.56 -2.27", "O 5.23 -0.55 -4.45", "O -2.10 0.63 -4.45", "O 4.13 -3.19 -4.46", "Al -3.26 -0.51 -3.42"]}, "run_times": ["the ground state of a slab in VASP, in PBEsol and then r²SCAN and then HSE06, with its answer to a field (155 atoms): 4,355 s on 16 vCPUs (AMD EPYC).", "a core hole of a slab in VASP, in PBEsol and then r²SCAN and then HSE06, 8 runs (155 atoms): 1,201 to 4,362 s each on 16 vCPUs (AMD EPYC, Intel Xeon).", "a core hole of a slab in VASP, in r²SCAN and then HSE06, 2 runs (155 atoms): 1,579 to 2,205 s each on 16 vCPUs (AMD EPYC)."]}